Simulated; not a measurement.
{"formula": "Rb3Pa2S5Cl2", "space_group": "I4/mmm", "property": "electric field gradients and quadrupole couplings", "method": {"name": "r²SCAN+rVV10", "program": "dft", "known_error": "These runs use the DFT code's usual PAW data, as the ground state did."}, "notes": ["The gradients are for atoms at rest. Vzz is the tensor's principal value of largest size. A coupling is the size of eQVzz/h, for the isotope's tabulated quadrupole moment Q (Stone, IAEA, INDC(NDS)-0833, 2021). A site's number counts its element's sites in the structure's order.", "Spin–orbit coupling is left out, which can move the gradients at and beside Pa. In our tests it moved some heavy elements' by next to nothing, and Bi's in Bi₂Se₃ by over half.", "The remaining notes are on the crystal's structure and ground state.", "Few compounds of Pa have been made, so a missing competing phase is likelier than usual.", "A partly filled 5f shell has several states in r²SCAN, and a calculation can end in one that is up to 0.1 eV per atom above the lowest, with another gap and another ranking of the magnetic orders.", "r²SCAN puts the filled 5f levels of protactinium too high and the empty ones too low, which can close a gap.", "r²SCAN+rVV10 can give a metal moments that are too large, or that the real one lacks, and can choose the wrong order."], "caution": "The crystal's structure or ground state is in some doubt; see the notes after the results.", "structure": {"cell": {"a": 5.281, "c": 27.049}, "sites": [["Rb", "2a", 0, 0, 0], ["Rb", "4e", 0, 0, 0.1809], ["Pa", "4e", 0, 0, 0.4032], ["S", "2b", 0, 0, 0.5], ["S", "8g", 0, 0.5, 0.0999], ["Cl", "4e", 0, 0, 0.3014]], "relaxed_in": "r²SCAN+rVV10", "starting_structure": "a calculated one from the Alexandria database"}, "values": {"sites": {"Rb1": {"Vzz_1e21_V_per_m2": 0.33, "asymmetry": 0.05, "isotope": "87Rb", "quadrupole_coupling_size_MHz": 1.07, "highest_NQR_line_MHz": 0.537}, "Rb2": {"Vzz_1e21_V_per_m2": -2.25, "asymmetry": 0.0, "isotope": "87Rb", "quadrupole_coupling_size_MHz": 7.25, "highest_NQR_line_MHz": 3.63}, "Pa": {"Vzz_1e21_V_per_m2": null}, "S1": {"Vzz_1e21_V_per_m2": -1.66, "asymmetry": 0.0, "isotope": "33S", "quadrupole_coupling_size_MHz": 2.78, "highest_NQR_line_MHz": 1.39}, "S2": {"Vzz_1e21_V_per_m2": -0.91, "asymmetry": 0.5, "isotope": "33S", "quadrupole_coupling_size_MHz": 1.52, "highest_NQR_line_MHz": 0.793}, "Cl": {"Vzz_1e21_V_per_m2": 3.12, "asymmetry": 0.0, "Vzz_axis": "along c (towards a neighbouring Pa)", "isotope": "35Cl", "quadrupole_coupling_size_MHz": 6.16, "highest_NQR_line_MHz": 3.08}}}, "ground_state": {"method": "r²SCAN+rVV10", "program": "dft", "energy_above_hull_meV_per_atom": 64, "magnetic_order": "antiferromagnetic"}, "notes_on_the_results": {"notes": ["In 10²¹ V/m², Vzz comes out as +11.1 (asymmetry 0.02) at Pa. That isn't given as a value, since the f shell may be partly filled, and this calculation can't be relied on for which of its orbitals are filled.", "At Rb1, Rb2, S1 and S2, a coarser mesh of k-points may change the gradient by up to a quarter, or by 0.04 × 10²¹ V/m² where it is small.", "The gradients are those of the magnetic state, whose order, uneven filling of the orbitals or slight distortion can give a site a gradient or an asymmetry that the structure's symmetry forbids. Where it makes a site's atoms differ, the largest is given. Vzz runs from −0.91 to −0.86 at S2. An NQR line leaves out the hyperfine field of that order, which would split it.", "The remaining notes are on the crystal's structure and ground state.", "The ground state's moments on protactinium are the spins alone, without the orbital moments that spin–orbit coupling brings. The real moments on protactinium, and their order, may be quite different, or they may vanish."]}, "run_times": {"this_property": ["r²SCAN+rVV10 single point with electric field gradients (24 atoms, 288 k-points, spin-polarised): 4.8 min on 16 vCPUs (Intel Xeon).", "r²SCAN+rVV10 single point with electric field gradients on a coarser k-mesh as a check (24 atoms, 144 k-points, spin-polarised): 80 s on 16 vCPUs (Intel Xeon).", "Together these used 98 vCPU-minutes."]}}